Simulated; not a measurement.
{"formula": "Y12Ga9Ge11", "space_group": "Amm2", "property": "electric field gradients and quadrupole couplings", "method": {"name": "r²SCAN", "program": "dft", "known_error": "In our tests on 74 crystals, 83 quadrupole couplings of various elements lay typically 10% from the measured ones, and within 25% four times in five, though small ones can be far off."}, "notes": ["The gradients are for atoms at rest. Vzz is the tensor's principal value of largest size. A coupling is the size of eQVzz/h, for the isotope's tabulated quadrupole moment Q (Stone, IAEA, INDC(NDS)-0833, 2021). A site's number counts its element's sites in the structure's order."], "caution": "Some of these results are doubtful; see the notes after them.", "structure": {"cell": {"a": 18.877, "b": 9.408, "c": 7.51}, "sites": [["Y", "2a", 0, 0, -0.0064], ["Y", "2b", 0.5, 0, 0], ["Y", "4c", 0.2491, 0, 0.6789], ["Y", "8f", 0.1247, 0.1992, 0.3363], ["Y", "8f", 0.3747, 0.1982, 0.3396], ["Ga", "2a", 0, 0, 0.3833], ["Ga", "4c", 0.0966, 0, 0.6524], ["Ga", "4c", 0.1507, 0, 0.0145], ["Ga", "4c", 0.3487, 0, 0.0159], ["Ga", "4c", 0.4005, 0, 0.6637], ["Ge", "2b", 0.5, 0, 0.3893], ["Ge", "4c", 0.2497, 0, 0.2892], ["Ge", "4d", 0, 0.2, 0.629], ["Ge", "4e", 0.5, 0.1979, 0.6345], ["Ge", "8f", 0.2495, 0.1985, 0.0442]], "relaxed_in": "r²SCAN", "starting_structure": "a guess, made by putting other elements into another crystal's structure, and relaxing or resizing it with learned potentials"}, "values": {"sites": {"Y1": {"Vzz_1e21_V_per_m2": -2.04, "asymmetry": 0.5}, "Y2": {"Vzz_1e21_V_per_m2": -3.24, "asymmetry": 0.03}, "Y3": {"Vzz_1e21_V_per_m2": -2.98, "asymmetry": 0.09}, "Y4": {"Vzz_1e21_V_per_m2": 2.75, "asymmetry": 0.23}, "Y5": {"Vzz_1e21_V_per_m2": 2.82, "asymmetry": 0.07}, "Ga1": {"Vzz_1e21_V_per_m2": -3.35, "asymmetry": 0.66, "Vzz_axis": "along a", "isotope": "69Ga", "quadrupole_coupling_size_MHz": 13.8, "highest_NQR_line_MHz": 7.4}, "Ga2": {"Vzz_1e21_V_per_m2": -3.0, "asymmetry": 0.57, "Vzz_axis": "at 61° to its shortest bond (to Ge)", "isotope": "69Ga", "quadrupole_coupling_size_MHz": 12.4, "highest_NQR_line_MHz": 6.52}, "Ga3": {"Vzz_1e21_V_per_m2": 5.02, "asymmetry": 0.9, "Vzz_axis": "towards a neighbouring Ge", "isotope": "69Ga", "quadrupole_coupling_size_MHz": 20.8, "highest_NQR_line_MHz": 11.7}, "Ga4": {"Vzz_1e21_V_per_m2": -4.74, "asymmetry": 0.99, "isotope": "69Ga", "quadrupole_coupling_size_MHz": 19.6, "highest_NQR_line_MHz": 11.3}, "Ga5": {"Vzz_1e21_V_per_m2": -5.05, "asymmetry": 0.96, "Vzz_axis": "at 62° to its shortest bond (to Ge)", "isotope": "69Ga", "quadrupole_coupling_size_MHz": 20.9, "highest_NQR_line_MHz": 11.9}, "Ge1": {"Vzz_1e21_V_per_m2": -7.43, "asymmetry": 0.01, "isotope": "73Ge", "quadrupole_coupling_size_MHz": 35.2, "highest_NQR_line_MHz": 5.87}, "Ge2": {"Vzz_1e21_V_per_m2": -7.37, "asymmetry": 0.02, "isotope": "73Ge", "quadrupole_coupling_size_MHz": 34.9, "highest_NQR_line_MHz": 5.82}, "Ge3": {"Vzz_1e21_V_per_m2": -1.42, "asymmetry": 0.1, "isotope": "73Ge", "quadrupole_coupling_size_MHz": 6.74, "highest_NQR_line_MHz": 1.12}, "Ge4": {"Vzz_1e21_V_per_m2": 4.35, "asymmetry": 0.45, "isotope": "73Ge", "quadrupole_coupling_size_MHz": 20.6, "highest_NQR_line_MHz": 3.38}, "Ge5": {"Vzz_1e21_V_per_m2": 4.54, "asymmetry": 0.39, "isotope": "73Ge", "quadrupole_coupling_size_MHz": 21.5, "highest_NQR_line_MHz": 3.55}}}, "ground_state": {"method": "r²SCAN", "program": "dft", "energy_above_hull_meV_per_atom": 2, "magnetic_order": "none"}, "notes_on_the_results": {"notes": ["At Ga1, a coarser mesh of k-points changes the gradient by 5%.", "At Ga2, a coarser mesh of k-points changes the gradient by 7%.", "By Löwdin's projections, Ga3's p orbital along the axis of Vzz holds 0.65 electrons, and the two across it 0.79 each on average; Ga4's p orbital along the axis of Vzz holds 0.84 electrons, and the two across it 0.70 each on average; Ga5's p orbital along the axis of Vzz holds 0.84 electrons, and the two across it 0.70 each on average. These counts move charge from anions to cations, so they compare only between sites with like neighbours, and to about 0.03 electron. In our tests an imbalance of under 0.2 electron followed the gradient poorly.", "At Y1, Y2, Y3, Y4, Y5, Ge1, Ge2, Ge3, Ge4 and Ge5, a coarser mesh of k-points may change the gradient by up to a quarter, or by 0.04 × 10²¹ V/m² where it is small.", "Where the asymmetry is near 1, Vzz's sign and axis say little."]}, "run_times": {"this_property": ["r²SCAN single point with electric field gradients, 2 runs (32 atoms): 24 s (96 k-points) and 2.0 min (216 k-points) on 16 vCPUs.", "r²SCAN single point (32 atoms, 128 k-points): 69 s on 16 vCPUs (Intel Xeon).", "Together these used 57 vCPU-minutes."]}}